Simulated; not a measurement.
{"formula": "YbRuB4", "space_group": "Pbam", "property": "magnetic ground state among collinear orders", "method": {"name": "r²SCAN", "program": "dft", "known_error": "On compounds of Ce, Yb and the actinides in our tests, it told rightly whether a magnet has a net moment or is an antiferromagnet in 29 of 41, and gave moments to 30 of 43 that have no magnetic order."}, "notes": ["The moments are spins alone, and a site's is that within a sphere whose radius is about 0.4 of its atom's shortest bond.", "The values with spin–orbit coupling rest on a further run, with no atom moved and the spins started along c. All the others leave it out.", "r²SCAN binds trivalent Yb too weakly, by about 0.6 eV for each Yb atom beyond its usual error, and divalent YbCl₂ by 0.4, in our tests against measurement. It also puts Yb's filled 4f levels too high, which narrows the gap of a compound of divalent Yb or closes it."], "caution": "Some of these results are doubtful; see the notes after them.", "values": {"magnetic_order": "antiferromagnetic", "kind_of_order_is_decided_in_this_method": true, "net_moment_μB_per_formula_unit": 0.0, "site_moments_μB": {"Yb": [0.35, -0.35], "Ru": [0.09, -0.09]}, "with_spin_orbit": {"sizes_of_spin_moments_μB": {"Yb": 0.27}}, "without_it_on_the_same_k_points": {"sizes_of_spin_moments_μB": {"Yb": 0.36}}, "list_of_orders": [{"order": "the ground state's order (spins opposed in all of the Yb–Yb pairs at 3.49 Å, none at 3.75 Å and none at 5.91 Å)", "energy_meV_per_magnetic_atom": -5.8}, {"order": "spins opposed in all of the Yb–Yb pairs at 3.49 Å, 2/3 at 3.75 Å and half at 5.91 Å", "energy_meV_per_magnetic_atom": -3.5}, {"order": "spins opposed in all of the Yb–Yb pairs at 3.49 Å, 1/3 at 3.75 Å and all at 5.91 Å", "energy_meV_per_magnetic_atom": -3.5}, {"order": "spins opposed in all of the Yb–Yb pairs at 3.49 Å, 2/3 at 3.75 Å and all at 5.91 Å", "energy_meV_per_magnetic_atom": -2.7}, {"order": "parallel spins", "energy_meV_per_magnetic_atom": 0}]}, "structure": {"cell": {"a": 5.927, "b": 11.467, "c": 3.493}, "sites": [["Yb", "4g", 0.1292, 0.1498, 0], ["Ru", "4g", 0.1379, 0.4099, 0], ["B", "4h", 0.0245, 0.6925, 0.5], ["B", "4h", 0.1133, 0.5474, 0.5], ["B", "4h", 0.135, 0.9696, 0.5], ["B", "4h", 0.2114, 0.8142, 0.5]], "relaxed_in": "r²SCAN", "starting_structure": "a calculated one from the Open Quantum Materials Database"}, "ground_state": {"method": "r²SCAN", "program": "dft", "energy_above_hull_meV_per_atom": 0}, "notes_on_the_results": {"notes": ["By their coarse meshes of k-points, the list's energies can be several meV off.", "Spins are opposed in all of the Yb–Yb pairs at 3.49 Å and in none at 3.75 Å. The spins form alternating (001) layers, 3.5 Å apart. DFT often gives a metal weak moments that the real one lacks, so this one's may not be real.", "This is the lowest state found from 14 collinear starts. The list's distances and energies, per Yb, are from rougher runs with fewer k-points, on the structure relaxed from parallel spins. With the full k-points, and relaxed only where that promised a gain, this state lies 5.7 meV per Yb below parallel spins. Relaxing this order promised next to no gain, so its structure is the one to which the parallel start relaxed. The list leaves out further states, from −1.9 up.", "Spin–orbit coupling takes the ground state's density of states at the Fermi level from 0.48 to 0.66 per eV per atom. So large a change may come from a sharp peak, and is then unreliable."]}}